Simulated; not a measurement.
{"formula": "Al2(HPO3)3·4H2O", "space_group": "P2_1", "property": "Bader charges", "method": {"name": "r²SCAN, with Bader's analysis of the density", "program": "our DFT code", "known_error": "In our tests on over 100 crystals, our DFT code's and VASP's mean charges of an element differed by 0.01 e in the median, and by about 0.3 e at most, in perchlorates, where our DFT code's match a calculation with all the electrons."}, "notes": ["Sites are numbered by element in the order of the structure's list, and are given only where an element's atoms differ by 0.05 e or more.", "A Bader charge is not an oxidation state: in a salt it's usually smaller, and in an alloy it also counts how the atoms share the space.", "Our own script averages the atoms' charges, and gives any maximum of the density on a bond between two like atoms of a non-metal or metalloid to those atoms.", "The remaining notes are on the crystal's structure and ground state.", "The gap in r²SCAN is typically 20 to 30% too narrow, by our tests."], "structure": {"cell": {"a": 7.564, "b": 9.917, "c": 8.1, "beta": 111.15}, "sites": [["Al", "2a", 0.0635, 0, 0.0234], ["Al", "2a", 0.4116, 0.7737, 0.6246], ["H", "2a", 0.0459, 0.738, 0.457], ["H", "2a", 0.1058, 0.1594, 0.3674], ["H", "2a", 0.1285, 0.8251, 0.336], ["H", "2a", 0.1614, 0.5932, 0.2923], ["H", "2a", 0.241, 0.4538, 0.244], ["H", "2a", 0.2616, 0.2424, 0.5069], ["H", "2a", 0.2699, 0.9478, 0.7706], ["H", "2a", 0.2697, 0.0297, 0.6026], ["H", "2a", 0.3509, 0.6792, 0.0768], ["H", "2a", 0.3793, 0.3065, 0.9154], ["H", "2a", 0.461, 0.4535, 0.7829], ["P", "2a", 0.2184, 0.7215, 0.9142], ["P", "2a", 0.2526, 0.2747, 0.9994], ["P", "2a", 0.4554, 0.9737, 0.3429], ["O", "2a", 0.0408, 0.6375, 0.8779], ["O", "2a", 0.084, 0.3686, 0.923], ["O", "2a", 0.1368, 0.5188, 0.2088], ["O", "2a", 0.1538, 0.1837, 0.493], ["O", "2a", 0.1592, 0.7539, 0.4258], ["O", "2a", 0.1845, 0.8721, 0.9267], ["O", "2a", 0.2039, 0.1276, 0.9547], ["O", "2a", 0.2409, 0.9744, 0.2504], ["O", "2a", 0.3049, 0.6975, 0.7741], ["O", "2a", 0.3244, 0.9509, 0.6773], ["O", "2a", 0.3531, 0.3025, 0.1973], ["O", "2a", 0.4683, 0.6044, 0.5603], ["O", "2a", 0.4885, 0.353, 0.5311]], "relaxed_in": "r²SCAN", "starting_structure": "a calculated one from the Materials Project"}, "values": {"mean_charges_e": {"Al": 2.63, "H": 0.31, "P": 3.71, "O": -1.52}, "charges_of_unlike_sites_e": {"H1": 0.65, "H2": 0.63, "H3": 0.65, "H4": 0.65, "H5": 0.65, "H6": 0.63, "H7": 0.65, "H8": 0.65, "H9": -0.59, "H10": -0.6, "H11": -0.59, "O1": -1.61, "O2": -1.62, "O3": -1.33, "O4": -1.24, "O5": -1.33, "O6": -1.61, "O7": -1.61, "O8": -1.61, "O9": -1.62, "O10": -1.35, "O11": -1.61, "O12": -1.61, "O13": -1.61}, "mean_basin_volumes_Å3": {"Al": 3.2, "H": 4.1, "P": 3.6, "O": 16.1}}, "ground_state": {"method": "r²SCAN", "program": "our DFT code", "energy_above_hull_meV_per_atom": 2, "magnetic_order": "none"}, "notes_on_the_results": {"notes": ["The basins leave out 4% of the cell, where the density is under 0.001 electrons per bohr³."]}, "run_times": {"this_property": ["Our DFT code, r²SCAN single point with Bader charges (58 atoms, 72 k-points): 56 s on 16 vCPUs (AMD EPYC)."]}}